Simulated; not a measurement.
{"formula": "C5H12ClNO", "space_group": "P2_1/c", "property": "effective masses", "method": {"name": "r²SCAN+rVV10 without spin–orbit coupling or phonons, as the bare bands' conductivity masses, averaged over each edge's carriers at 300 K", "program": "The DFT code and BoltzTraP2 26.3.1"}, "notes": ["A carrier's mass is the harmonic mean over directions.", "The distance to the next band is the least at one k-point, among the states within 0.1 eV of the edge.", "Coordinates of k are in the reciprocal axes of the conventional cell.", "The remaining notes are on the crystal's structure and ground state.", "In a crystal of molecules, the gap in r²SCAN+rVV10 was typically 35 to 45% narrower than by G₀W₀ in our tests."], "values": {"electron_mass_mₑ": 3.3, "electron_masses_by_direction_mₑ": {"along b": 2.5, "at 4° from [10−1]": 2.6, "at 19° from [101]": 7.2}, "electron_density_of_states_mass_mₑ": 3.9, "effective_density_of_conduction_states_at_300_K_per_cm3": 1.9e+20, "conduction_bottom_at": "zone-boundary point k = (0.5, 0, 0)", "distance_to_the_next_conduction_band_eV": 0.08, "hole_mass_mₑ": 7.1, "hole_masses_by_direction_mₑ": {"at 19° from the normal to the ab plane": 3.9, "at 19° from a": 7.5, "along b": 32}, "hole_density_of_states_mass_mₑ": 11, "effective_density_of_valence_states_at_300_K_per_cm3": 9.6e+20, "valence_top_at": "zone-boundary point k = (0.5, 0.5, −0.5)", "distance_to_the_next_valence_band_eV": 0.0}, "structure": {"cell": {"a": 9.884, "b": 8.677, "c": 7.524, "beta": 96.67}, "sites": [["C", "4e", 0.0586, 0.0488, 0.2771], ["C", "4e", 0.1444, 0.6009, 0.7905], ["C", "4e", 0.1488, 0.168, 0.3836], ["C", "4e", 0.29, 0.1249, 0.337], ["C", "4e", 0.2903, 0.5494, 0.8582], ["H", "4e", 0.0408, 0.5348, 0.1756], ["H", "4e", 0.0394, 0.085, 0.1372], ["H", "4e", 0.108, 0.6841, 0.8827], ["H", "4e", 0.1226, 0.2126, 0.8499], ["H", "4e", 0.1416, 0.6585, 0.661], ["H", "4e", 0.1473, 0.1524, 0.528], ["H", "4e", 0.2964, 0.1539, 0.1959], ["H", "4e", 0.3165, 0.5764, 0.9999], ["H", "4e", 0.3783, 0.5984, 0.625], ["H", "4e", 0.3883, 0.7438, 0.7764], ["H", "4e", 0.391, 0.1973, 0.9338], ["H", "4e", 0.4911, 0.5925, 0.8096], ["O", "4e", 0.402, 0.1908, 0.4459], ["N", "4e", 0.3942, 0.6253, 0.7605], ["Cl", "4e", 0.3253, 0.5332, 0.3536]], "relaxed_in": "r²SCAN+rVV10", "starting_structure": "a measured one from the Crystallography Open Database"}, "ground_state": {"method": "r²SCAN+rVV10", "program": "dft", "energy_above_hull_meV_per_atom": 95, "magnetic_order": "none"}, "notes_on_the_results": {"notes": ["Two bands meet at the valence top, to within 5 meV."], "on_the_method": {"known_error": "We have no test on crystals of molecules or on bands as narrow as its electrons' and holes', whose masses depend strongly on the functional, and whose real carriers often hop as small polarons."}}, "run_times": {"this_property": ["r²SCAN+rVV10 single point with band energies, 7 runs (80 atoms, 3×3×3 k-mesh): from 12 s (bands at 32 k-points) to 1.8 min (bands at 320 k-points) on 16 vCPUs, summing to 5.0 min.", "BoltzTraP2, band interpolation and Boltzmann transport (80 atoms, 14 bands, 508 irreducible k-points): 18 s on 4 vCPUs (AMD EPYC).", "Together these used 81 vCPU-minutes."]}}